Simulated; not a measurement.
{"formula": "Ba3TiMo2O9", "space_group": "C2", "property": "dielectric response", "method": {"name": "r²SCAN+U (U = 1.4 eV on Ti and 2.7 eV on Mo) finite displacements for the vibrations and the Born charges, by forces and Berry phases, and PBEsol+U (U = 4.38 eV on Mo) perturbation theory for the electronic permittivity, at 0 K, in its magnetic order", "program": "dft", "known_error": "In our tests on magnetic insulators, nearly all with a U, PBEsol's electronic permittivity on its own structures was typically 17% above the measured one (17 crystals, whose mean errors ran from 5 to 40%), and in CrN, where it stood in as it does here, both permittivities were about 35% above those of one measured film, but no tested crystal had a moment on a 4d or 5d metal."}, "notes": ["The indices and the reflectance, at normal incidence, hold well below the gap and above the vibrations, and the polarisability is by Clausius and Mossotti's relation. A single permittivity is a mean over directions, and the single index and the reflectance follow from the mean electronic permittivity. The principal indices are listed lowest first, and the birefringence is their spread.", "Tensors have x along a and y in the plane of a and b, and a Born tensor is that of the atom at its site's listed position, with a row for each direction of the field. An element's sites are numbered in the structure's order.", "The listed frequencies are harmonic, at Γ and transverse, with each degenerate set given once. Stability away from Γ wasn't calculated.", "The static permittivity is for a cell that keeps its shape, so it leaves out any part from a piezoelectric strain.", "The remaining notes are on the crystal's structure and ground state.", "The gap in r²SCAN+U may be too narrow, but a U on Mo or W can also open a gap in a crystal that is really a metal.", "r²SCAN+U can choose the wrong magnetic order, or give one to a crystal that really has none.", "With a U, an order of the d orbitals can distort a crystal far more than it really does."], "caution": "Some of these results are doubtful; see the notes after them.", "values": {"static_permittivity": 37.2, "electronic_permittivity": 7.91, "ionic_permittivity": 29.2, "refractive_index": 2.81, "principal_refractive_indices": [2.661, 2.701, 3.06], "birefringence": 0.398, "reflectance_below_the_gap": 0.226, "electronic_polarisability_Å3_per_formula_unit": 33.3, "static_permittivity_tensor": [[42.6, 0, 5.6], [0, 31.7, 0], [5.6, 0, 37.1]], "electronic_permittivity_tensor": [[8.47, 0, 1.02], [0, 7.08, 0], [1.02, 0, 8.18]], "born_charges_e": [{"site": "Ba1", "mean": 2.78, "tensor": [[2.9, 0, -0.25], [0, 2.79, 0], [0.04, 0, 2.66]]}, {"site": "Ba2", "mean": 2.82, "tensor": [[2.78, -0.06, 0.15], [-0.04, 2.8, -0.11], [-0.01, 0.04, 2.88]]}, {"site": "Ti", "mean": 7.32, "tensor": [[7.43, 0, 0.9], [0, 6.91, 0], [0.24, 0, 7.63]]}, {"site": "Mo", "mean": 5.69, "tensor": [[6.1, 0.51, 0.07], [0.52, 5.43, -0.98], [0.5, -1.03, 5.55]]}, {"site": "O1", "mean": -2.5, "tensor": [[-3.27, 0, -1.09], [0, -1.69, 0], [-1.27, 0, -2.56]]}, {"site": "O2", "mean": -2.89, "tensor": [[-2.34, 0.8, 0.6], [0.89, -3.34, -1.24], [0.79, -1.34, -3.0]]}, {"site": "O3", "mean": -3.14, "tensor": [[-2.46, -0.61, 0.25], [-1.01, -3.6, 1.35], [0.81, 1.72, -3.37]]}, {"site": "O4", "mean": -3.36, "tensor": [[-4.87, 0.07, -2.14], [-0.08, -1.86, -0.19], [-2.11, -0.1, -3.36]]}, {"site": "O5", "mean": -2.92, "tensor": [[-2.74, -1.62, 1.3], [-1.06, -3.44, 1.53], [0.5, 1.05, -2.57]]}], "infrared_active_frequencies_cm-1": [104, 111, 111, 112, 113, 115, 145, 151, 151, 187, 190, 198, 200, 200, 205, 258, 270, 275, 276, 293, 293, 299, 305, 310, 311, 324, 328, 353, 376, 394, 395, 424, 432, 478, 480, 497, 502, 511, 580, 591, 689, 734], "permittivity_that_each_adds": [0.86, 0.04, 0.21, 0.39, 0.05, 0.0, 1.33, 1.4, 1.37, 1.3, 0.23, 0.02, 0.02, 0.66, 0.01, 7.72, 0.07, 3.36, 3.92, 0.5, 0.96, 0.34, 0.38, 0.84, 1.09, 0.02, 0.1, 0.01, 0.0, 0.06, 0.01, 0.07, 0.0, 0.35, 0.27, 0.32, 0.53, 0.28, 0.05, 0.05, 0.04, 0.0], "other_optical_frequencies_cm-1": [], "highest_polar_longitudinal_frequency_cm-1": 735}, "structure": {"cell": {"a": 9.876, "b": 5.768, "c": 7.028, "beta": 90.88}, "sites": [["Ba", "2a", 0, 0, 0], ["Ba", "4c", 0.1673, 0.4999, 0.6651], ["Ti", "2b", 0, 0.9935, 0.5], ["Mo", "4c", 0.1663, 0.5, 0.1687], ["O", "2a", 0, 0.4981, 0], ["O", "4c", 0.0802, 0.7621, 0.34], ["O", "4c", 0.0821, 0.2521, 0.3349], ["O", "4c", 0.1664, 0.0037, 0.6644], ["O", "4c", 0.248, 0.7443, 0.0032]], "relaxed_in": "r²SCAN+U (U = 1.4 eV on Ti and 2.7 eV on Mo)", "starting_structure": "a guess, made by putting other elements into another crystal's structure, and relaxing or resizing it with learned potentials"}, "ground_state": {"method": "r²SCAN+U", "program": "dft", "energy_above_hull_meV_per_atom": 0, "magnetic_order": "antiferromagnetic"}, "notes_on_the_results": {"notes": ["Perturbation theory here doesn't take r²SCAN with spin, so the electronic permittivity is PBEsol+U's, on the same structure. HSE06 gave no electronic permittivity. The response to a field didn't converge with the k-points of our usual mesh, and no finer one was run. So PBEsol stood in for HSE06, with a U of 4.38 eV on Mo. In our tests PBEsol+U's value was 8 to 34% above HSE06's in seven magnets, and 81% in one with a narrow gap, so it doesn't compare well with another crystal's in HSE06.", "Of the 29.2 that the ions add to the mean permittivity, 7.72 comes from the vibration at 258 cm⁻¹ (kinetic energy 58% O, 25% Ti and 16% Mo), 3.92 from that at 276 cm⁻¹ (51% O and 44% Ti) and 3.36 from that at 275 cm⁻¹ (56% O, 23% Ti and 20% Mo). The lowest vibration that adds 0.1 or more is at 104 cm⁻¹ (94% Ba), and adds 0.86. The polar vibrations' mean frequency, weighted by what each adds and taken over inverse squares, is 212 cm⁻¹.", "The lowest optical vibration's kinetic energy is 94% Ba, and the highest one's 98% O.", "With so narrow a gap the electronic permittivity can be far off.", "For comparison, the crystal was relaxed again and calculated wholly in PBEsol, with a U of 4.38 eV on Mo. Its volume there is 2.0% smaller. Its gap on the k-mesh is then 1.02 eV. That gives a mean electronic permittivity of 8.16 and a static one of 34.3, with the lowest vibration at 100 cm⁻¹. That relaxation, and any run in PBEsol with phonons or Berry phases, count in this record's times, but not in its values.", "A separate calculation in HSE06, on the structure that is given, and free to go on to a finer k-mesh, gave a mean electronic permittivity of 7.73.", "The remaining notes are on the crystal's structure and ground state.", "The crystal's relaxation began in space group P-3m1 with 15 atoms in the primitive cell, and didn't keep that symmetry."]}, "run_times": {"this_property": ["r²SCAN+U finite-difference Γ-point phonons with their ground state (30 atoms, 72 k-points, spin-polarised): 84 min on 16 vCPUs (Intel Xeon).", "r²SCAN+U single point with Berry-phase polarisation, 46 runs (30 atoms, 7×7×7 k-mesh, spin-polarised): 95 s to 10 min each on 16 vCPUs, summing to 4.3 h.", "HSE06 single point (30 atoms, 24 k-points, spin-polarised): 20 min on 16 vCPUs (AMD EPYC).", "HSE06 DFPT permittivity and Born charges with their ground state (30 atoms, 24 k-points, spin-polarised): 2.0 h on 32 vCPUs (Intel Xeon).", "PBEsol+U single point, 2 runs (30 atoms, 24 k-points, spin-polarised): 37 to 41 s each on 4 vCPUs (Intel Xeon).", "PBEsol+U single point (30 atoms, 108 k-points, spin-polarised): 24 s on 16 vCPUs (AMD EPYC).", "PBEsol+U search for the lowest filling of the orbitals (30 atoms, 9 k-points, spin-polarised, light settings): 3.0 min on 4 vCPUs (Intel Xeon).", "PBEsol+U single point with band energies, 7 runs (30 atoms, 108 k-points, spin-polarised): from 29 s (bands at 15 k-points) to 2.1 min (bands at 52 k-points) on 16 vCPUs, summing to 8.3 min.", "PBEsol+U DFPT permittivity and Born charges with their ground state (30 atoms, 72 k-points, further k-points of its own for the field's response, spin-polarised): 3.0 min on 16 vCPUs (AMD EPYC).", "PBEsol+U relaxation, 2 runs (30 atoms, spin-polarised): 30 s (24 k-points, 10 steps) and 35 s (108 k-points, 2 steps) on 16 vCPUs (AMD EPYC).", "PBEsol+U DFPT Γ-point phonons, permittivity and Born charges with their ground state (30 atoms, 72 k-points, further k-points of its own for the field's response, spin-polarised): 15 min on 16 vCPUs (AMD EPYC).", "Together these used 167 vCPU-hours."]}}